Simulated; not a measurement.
{"formula": "CaMn5O7", "space_group": "P2_1/m", "property": "Bader charges", "method": {"name": "r²SCAN+U (U = 1.7 eV on Mn), with Bader's analysis of the density", "program": "our DFT code", "known_error": "In our tests on over 100 crystals, our DFT code's and VASP's mean charges of an element differed by 0.01 e in the median, and by about 0.3 e at most, in perchlorates, where our DFT code's match a calculation with all the electrons."}, "notes": ["Sites are numbered by element in the order of the structure's list, and are given only where an element's atoms differ by 0.05 e or more.", "A Bader charge is not an oxidation state: in a salt it's usually smaller, and in an alloy it also counts how the atoms share the space.", "Our own script averages the atoms' charges, and gives any maximum of the density on a bond between two like atoms of a non-metal or metalloid to those atoms.", "The remaining notes are on the crystal's structure and ground state.", "In our tests on oxides, the gap in r²SCAN with a U missed measured ones by 0.5 eV on average, and was about as often too wide as too narrow.", "r²SCAN+U can choose the wrong magnetic order, or give one to a crystal that really has none.", "With a U, an order of the d orbitals can distort a crystal far more than it really does."], "values": {"mean_charges_e": {"Ca": 1.57, "Mn": 1.6, "O": -1.37}, "charges_of_unlike_sites_e": {"Mn1": 1.52, "Mn2": 1.74, "Mn3": 1.51, "O1": -1.4, "O2": -1.38, "O3": -1.34, "O4": -1.37}, "mean_basin_volumes_Å3": {"Ca": 11.4, "Mn": 9.2, "O": 12.6}}, "structure": {"cell": {"a": 3.123, "b": 18.165, "c": 5.278, "beta": 103.2}, "sites": [["Ca", "2e", 0.1389, 0.25, 0.4112], ["Mn", "2a", 0, 0, 0], ["Mn", "4f", 0.3111, 0.5739, 0.5494], ["Mn", "4f", 0.4037, 0.1543, 0.9236], ["O", "2e", 0.5106, 0.25, 0.1007], ["O", "4f", 0.0156, 0.1031, 0.1907], ["O", "4f", 0.2184, 0.6633, 0.3629], ["O", "4f", 0.3851, 0.0275, 0.709]], "relaxed_in": "r²SCAN+U (U = 1.7 eV on Mn)", "starting_structure": "a calculated one from the Materials Project"}, "ground_state": {"method": "r²SCAN+U", "program": "our DFT code", "energy_above_hull_meV_per_atom": 36, "magnetic_order": "antiferromagnetic"}, "notes_on_the_results": {"notes": ["The remaining notes are on the crystal's structure and ground state.", "The search for its ground state included starts in which octahedra of Mn had been given a Jahn–Teller distortion, and the lowest state came from those. Other distortions weren't searched for, so the crystal may be unstable against one.", "Its competing phases had fewer starts in their searches, so one with Mn may have a lower state too, which would raise the energy above the hull."]}, "run_times": {"this_property": ["Our DFT code, r²SCAN+U single point with Bader charges (52 atoms, 60 k-points, spin-polarised): 5.1 min on 16 vCPUs (Intel Xeon)."]}}